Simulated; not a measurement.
{"formula": "Cs3AgTe2O8", "space_group": "P-3m1", "property": "Bader charges", "method": {"name": "r²SCAN, with Bader's analysis of the density", "program": "our DFT code", "known_error": "In our tests on over 100 crystals, our DFT code's and VASP's mean charges of an element differed by 0.01 e in the median, and by about 0.3 e at most, in perchlorates, where our DFT code's match a calculation with all the electrons."}, "notes": ["A Bader charge is not an oxidation state: in a salt it's usually smaller, and in an alloy it also counts how the atoms share the space.", "Our own script averages the atoms' charges, and gives any maximum of the density on a bond between two like atoms of a non-metal or metalloid to those atoms.", "The values leave out spin–orbit coupling.", "The remaining notes are on the crystal's structure and ground state.", "r²SCAN puts Cu's and Ag's filled d levels too high, so such a compound's gap is typically 0.8 to 1.5 eV too narrow, and can close."], "values": {"mean_charges_e": {"Cs": 0.88, "Ag": 0.82, "Te": 3.06, "O": -1.2}, "mean_basin_volumes_Å3": {"Cs": 34.0, "Ag": 19.3, "Te": 13.0, "O": 18.2}}, "structure": {"cell": {"a": 6.376, "c": 8.307}, "sites": [["Cs", "1a", 0, 0, 0], ["Cs", "2d", "1/3", "2/3", 0.3331], ["Ag", "1b", 0, 0, 0.5], ["Te", "2d", "1/3", "2/3", 0.7685], ["O", "2d", "1/3", "2/3", 0.9867], ["O", "6i", 0.1783, 0.8217, 0.689]], "relaxed_in": "r²SCAN", "starting_structure": "a calculated one from the Alexandria database"}, "ground_state": {"method": "r²SCAN", "program": "our DFT code", "energy_above_hull_meV_per_atom": 53, "magnetic_order": "none"}, "run_times": {"this_property": ["Our DFT code, r²SCAN single point with Bader charges (14 atoms, 144 k-points): 25 s on 4 vCPUs (Intel Xeon)."]}}